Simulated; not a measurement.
{"formula": "CeLuSe2", "space_group": "R-3m", "property": "magnetic ground state among collinear orders", "method": {"name": "r²SCAN", "program": "dft", "known_error": "On compounds of Ce, Yb and the actinides in our tests, it told rightly whether a magnet has a net moment or is an antiferromagnet in 29 of 41, and gave moments to 30 of 43 that have no magnetic order. Its competing phases and elements may have used any of our builds. Put on one zero, their energies agreed within 0.13 meV per atom in nine of ten, but about one magnetic run in fifty ended in another state."}, "notes": ["The moments are spins alone, and a site's is that within a sphere whose radius is about 0.4 of its atom's shortest bond.", "r²SCAN leaves the 4f electron of trivalent Ce at the Fermi level, which can make an insulator a metal. A partly filled 4f shell has several states in r²SCAN, and a calculation can end in one that is up to 0.1 eV per atom above the lowest.", "r²SCAN can give a metal moments that are too large, or that the real one lacks, and can choose the wrong order.", "The moment on Ce is the spin alone, without the orbital moment, which opposes the spin and is usually larger."], "caution": "Some of these results are doubtful; see the notes after them.", "values": {"magnetic_order": "antiferromagnetic", "kind_of_order_is_decided_in_this_method": false, "net_moment_μB_per_formula_unit": 0.0, "site_moments_μB": {"Ce": [1.16, -1.16]}, "list_of_orders": [{"order": "the ground state's order (spins opposed in none of the Ce–Ce pairs at 4.03 Å and all at 7.36 Å)", "energy_meV_per_magnetic_atom": -5.8}, {"order": "parallel spins", "energy_meV_per_magnetic_atom": 0}, {"order": "spins opposed in half of the Ce–Ce pairs at 4.03 Å and 2/3 at 7.36 Å", "energy_meV_per_magnetic_atom": 19.2}, {"order": "spins opposed in all of the Ce–Ce pairs at 4.03 Å and 1/3 at 7.36 Å", "energy_meV_per_magnetic_atom": 77}]}, "structure": {"cell": {"a": 4.037, "c": 20.953}, "sites": [["Ce", "3a", 0, 0, 0], ["Lu", "3b", 0, 0, 0.5], ["Se", "6c", 0, 0, 0.2414]], "relaxed_in": "r²SCAN", "starting_structure": "a calculated one from the Alexandria database"}, "ground_state": {"method": "r²SCAN", "program": "dft", "energy_above_hull_meV_per_atom": 0}, "notes_on_the_results": {"notes": ["By their coarse meshes of k-points, the list's energies can be several meV off.", "The magnetic order is undecided, since the lowest states are too close to rank with confidence. One of them has a net moment of 1.4 μB per formula unit, and the values are for another. Spins are parallel out to 6.99 Å, and opposed in all of the Ce–Ce pairs at 7.36 Å and in none at 8.07 Å. The spins form alternating (001) layers, 7.0 Å apart.", "This is the lowest state found from 15 collinear starts. The list's distances and energies, per Ce, are from rougher runs with fewer k-points, on one structure close to the final one. With the two compared states relaxed and with the full k-points, this state lies 3.9 meV per Ce below parallel spins. The list leaves out further states, from +81 up.", "The starting structure's symmetry leaves electrons in a partly filled degenerate level, so strains that split it were tried too, and led to this state. Parallel spins weren't found with the same distortion, so the small difference between the two may hold more than a coupling of the spins.", "Spin–orbit coupling, which the search of orders leaves out, splits an f shell's levels by itself, so the real crystal may gain nothing by distorting.", "A distortion to a lower symmetry strains the crystal by up to 0.5%, which is averaged out in the structure that is given."]}}